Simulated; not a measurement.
{"formula": "Cs2PuV3F12", "space_group": "C2/m", "property": "magnetic ground state among collinear orders", "method": {"name": "r²SCAN+U (U = 1 eV on Pu and 1 eV on V)", "program": "dft", "known_error": "On oxides and halides with a U in our tests, it told rightly whether a magnet has a net moment or is an antiferromagnet in 158 of 184, missed measured ordered moments by 0.3 μB on average, and gave an order to 10 of 11 that really have none."}, "notes": ["The moments are spins alone, and a site's is that within a sphere whose radius is about 0.4 of its atom's shortest bond.", "A label such as V2 counts that element's sites, in the structure's order.", "The values with spin–orbit coupling rest on a further run, with no atom moved and the spins started along c. All the others leave it out. A small change in an actinide's spin doesn't show that the coupling matters little.", "The polarisation is averaged over about 0.1 eV.", "The moments on plutonium are the spins alone, without the orbital moment, which opposes the spin and is usually as large or larger. The real moments on plutonium, and their order, may be quite different, or they may vanish. With five 5f electrons plutonium's real moment is about 1 μB at most, and with six it is zero, so a larger spin here doesn't mean a larger real moment.", "With a U, an order of the d orbitals can distort a crystal far more than it really does."], "caution": "Some of these results are doubtful; see the notes after them.", "structure": {"cell": {"a": 12.842, "b": 7.414, "c": 7.732, "beta": 125.32}, "sites": [["Cs", "4i", 0.3947, 0, 0.6377], ["Pu", "2a", 0, 0, 0], ["V", "2c", 0, 0, 0.5], ["V", "4e", 0.25, 0.25, 0], ["F", "4i", 0.0936, 0, 0.3544], ["F", "4i", 0.2314, 0, 0.0898], ["F", "8j", 0.104, 0.2798, 0.0229], ["F", "8j", 0.1221, 0.1964, 0.6915]], "relaxed_in": "r²SCAN+U (U = 1 eV on Pu and 1 eV on V)", "starting_structure": "a calculated one from the Alexandria database"}, "values": {"magnetic_order": "ferromagnetic", "kind_of_order_is_decided_in_this_method": false, "net_moment_μB_per_formula_unit": 13.0, "magnetisation_T": 0.5, "site_moments_μB": {"Pu": 4.4, "V2": 1.99, "V1": 2.07}, "spin_polarisation_at_fermi_level_percent": 100, "whole_band_gap_of_the_insulating_spin_eV": 7.61, "with_spin_orbit": {"sizes_of_spin_moments_μB": {"Pu": 4.24, "V": 2.02}, "net_spin_moment_μB_per_formula_unit": 12.85}, "without_it_on_the_same_k_points": {"sizes_of_spin_moments_μB": {"Pu": 4.39, "V": 2.02}, "net_spin_moment_μB_per_formula_unit": 13.0}, "list_of_orders": [{"order": "parallel spins", "energy_meV_per_magnetic_atom": 0}, {"order": "spins opposed in half of the Pu–V2 pairs at 3.71 Å, none of the V2–V2 pairs at 3.71 Å, none of the V1–V2 pairs at 3.79 Å and half of the Pu–V1 pairs at 3.87 Å", "energy_meV_per_magnetic_atom": 2.6}, {"order": "Pu opposed to V (spins opposed in all of the Pu–V2 pairs at 3.71 Å, none of the V2–V2 pairs at 3.71 Å, none of the V1–V2 pairs at 3.79 Å and all of the Pu–V1 pairs at 3.87 Å)", "energy_meV_per_magnetic_atom": 4.7}, {"order": "spins opposed in none of the Pu–V2 pairs at 3.71 Å, none of the V2–V2 pairs at 3.71 Å, all of the V1–V2 pairs at 3.79 Å and all of the Pu–V1 pairs at 3.87 Å", "energy_meV_per_magnetic_atom": 43}]}, "ground_state": {"method": "r²SCAN+U", "program": "dft", "energy_above_hull_meV_per_atom": 34}, "notes_on_the_results": {"notes": ["By their coarse meshes of k-points, the list's energies can be several meV off.", "The crystal's relaxation moved far from the starting structure.", "The crystal's relaxation began in space group R-3m with 18 atoms in the primitive cell, and didn't keep that symmetry.", "The magnetic order is undecided, since the lowest states are too close to rank with confidence. One of them has opposed spins and no net moment, and the values are for another. The pairs that F bridges at over 140° are V–F–V at 3.79 Å (140°).", "This is the lowest state found from 15 collinear starts. The list's distances and energies, per Pu or V atom, are from rougher runs with fewer k-points, on the structure relaxed from parallel spins. With the full k-points, and relaxed only where that promised a gain, the best other state lies 2.6 meV per Pu or V atom higher. The list leaves out further states, from +8.4 up.", "The electrons with a U may settle in several states, and this is the lowest that a search found in this cell. The orbitals with a U have less symmetry than the starting structure, and the atoms were free to follow.", "The ground state's Fermi level lies about 0.1 eV below a gap of about 0.8 eV, with 1 hole between them for every 18 atoms. It is a half-metal, with its gap in the minority spin.", "The crystal comes out as a metal with its U, which suits insulators: a U favours moments, and an order of charges or orbitals that would open a gap can be missed."]}}